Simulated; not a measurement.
{"formula": "HgIr2S4", "space_group": "Fd-3m", "property": "spin–orbit splittings at the band edges", "method": {"name": "r²SCAN with spin–orbit coupling", "program": "dft", "known_error": "In our tests on 11 semiconductors with no atom heavier than tellurium, r²SCAN's split-off energies were typically 5% under the measured ones (in Carrier and Wei, arXiv:cond-mat/0403409), while its gaps are usually too narrow, and its spin splittings have had only one test against measurement (Sakano et al., arXiv:1205.3005)."}, "notes": ["The bands, and so the gap, were made self-consistent with spin–orbit coupling, with no atom moved.", "The crystal has an inversion, which with time reversal keeps every level twofold, so no band's spins are split.", "Coordinates of k are in the reciprocal axes of the conventional cell."], "caution": "The crystal's structure or ground state is in some doubt; see the notes after the results.", "values": {"r²SCAN_gap_without_the_coupling_eV": 1.09, "r²SCAN_gap_with_the_coupling_eV": 1.03, "valence_top_at": "near k = (0.83, 0, 0)", "conduction_bottom_at": "Γ", "valence_spin_splitting_meV": 0, "valence_spin_splitting_coefficient_α_eV_Å": 0, "conduction_spin_splitting_meV": 0, "conduction_spin_splitting_coefficient_α_eV_Å": 0}, "structure": {"origin_choice": 2, "cell": {"a": 10.242}, "sites": [["Hg", "8a", 0.125, 0.125, 0.125], ["Ir", "16d", 0.5, 0.5, 0.5], ["S", "32e", 0.2691, 0.2691, 0.2691]], "relaxed_in": "r²SCAN", "starting_structure": "a guess, made by putting other elements into a structure that a learned potential had relaxed, and scaling its cell"}, "ground_state": {"method": "r²SCAN", "program": "dft", "energy_above_hull_meV_per_atom": 0, "magnetic_order": "none"}, "notes_on_the_results": {"notes": ["Without the coupling, neither edge is a threefold level that lies clear of the other bands, so no split-off energy is given.", "The remaining notes are on the crystal's structure and ground state.", "Without spin–orbit coupling, a narrow gap in r²SCAN of a compound of Sb, Te, Hg or Tl can be too wide as well as too narrow."]}, "run_times": {"this_property": ["r²SCAN+SOC single point with band energies (14 atoms, 4×4×4 k-mesh, with a search for the band edges over many further k-points): 6 s on 16 vCPUs (Intel Xeon)."]}}